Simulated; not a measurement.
{"formula": "YBi2NiO6", "space_group": "R3", "property": "effective masses", "method": {"name": "r²SCAN+U without spin–orbit coupling or phonons, as the bare bands' conductivity masses, averaged over each edge's carriers at 300 K", "program": "The DFT code and BoltzTraP2 26.3.1"}, "notes": ["A carrier's mass is the harmonic mean over directions.", "The distance to the next band is the least at one k-point, among the states within 0.1 eV of the edge.", "The moments are held in their order, which a real crystal may have lost at 300 K. Another order, even of nearly the same energy, can halve or double a heavy mass.", "Values are capped at 50 mₑ. A heavier mass is only rough, and the interpolation's noise can make it far too light.", "These masses can depend strongly on the U, and with the same U two codes differed by a quarter in one of our tests. Real carriers in such a crystal may hop as small polarons, which are left out.", "The remaining notes are on the crystal's structure and ground state.", "In our tests on oxides of divalent Mn or Ni, the gap in r²SCAN with a U was mostly too narrow, by up to 1.8 eV.", "r²SCAN+U can choose the wrong magnetic order, or give one to a crystal that really has none."], "caution": "Some of these results are doubtful; see the notes after them.", "values": {"electron_mass_mₑ": 16, "electron_masses_by_direction_mₑ": {"in the ab plane": 12, "along c": "over 50"}, "electron_density_of_states_mass_mₑ": 17, "effective_density_of_conduction_states_at_300_K_per_cm3": 1.7e+21, "distance_to_the_next_conduction_band_of_its_spin_eV": 2.83, "hole_mass_mₑ": 11, "hole_masses_by_direction_mₑ": {"in the ab plane": 8.6, "along c": 19}, "hole_density_of_states_mass_mₑ": 10, "effective_density_of_valence_states_at_300_K_per_cm3": 8.5e+20, "distance_to_the_next_valence_band_of_its_spin_eV": 0.15}, "structure": {"cell": {"a": 5.719, "c": 14.776}, "sites": [["Y", "3a", 0, 0, 0], ["Bi", "3a", 0, 0, 0.2144], ["Bi", "3a", 0, 0, 0.7256], ["Ni", "3a", 0, 0, 0.5113], ["O", "9b", 0.0155, 0.726, 0.6058], ["O", "9b", 0.0207, 0.4038, 0.778]], "relaxed_in": "r²SCAN+U (U = 2.4 eV on Ni)", "starting_structure": "a calculated one from the Alexandria database"}, "ground_state": {"method": "r²SCAN+U", "program": "dft", "energy_above_hull_meV_per_atom": 143, "magnetic_order": "antiferromagnetic", "kind_of_order_is_decided_in_this_method": false}, "notes_on_the_results": {"notes": ["Electrons: 11.8 mₑ in the ab plane and 80 along c, with a harmonic mean of 16.4. Their density-of-states mass, with all bands and valleys, is 16.7 mₑ. At the edge's own wavevector, the next band of its spin lies 2.99 eV higher. Among the states within 0.1 eV of the edge, that vertical distance falls to about 2.83 eV.", "The gap of these bands, 0.46 eV, is well under HSE06's, 1.12, but HSE06 can overstate the gaps of such compounds, so either may be the nearer.", "The real crystal may be a metal, without these band edges.", "The magnetic cell is twice as large as the crystal's primitive cell. That folds the bands, so the next band can be the same one, brought from another wavevector.", "The remaining notes are on the crystal's structure and ground state.", "The magnetic order is undecided, since the lowest states are too close to rank with confidence.", "The gap depends on the order: in r²SCAN+U and on the same k-points, another state, with a net moment of 3.0 μB per formula unit, has a gap that is 0.06 eV narrower."], "on_the_method": {"known_error": "We have no test on magnets or on bands as narrow as its electrons' and holes', whose masses depend strongly on the functional and the U, and whose real carriers often hop as small polarons."}}, "run_times": {"this_property": ["r²SCAN+U single point with band energies, 5 runs (20 atoms, 196 k-points, spin-polarised): from 21 s (bands at 2 k-points) to 2.3 min (bands at 320 k-points) on 16 vCPUs (AMD EPYC), summing to 6.5 min.", "BoltzTraP2, band interpolation and Boltzmann transport (20 atoms, 8 bands, 155 irreducible k-points): 5 s on 4 vCPUs (AMD EPYC).", "Together these used 1.7 vCPU-hours."]}}